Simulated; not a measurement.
{"formula": "K4Tb3ErS8", "space_group": "R-3m", "property": "band gap", "method": {"name": "HSE06, without phonons or spin–orbit coupling", "program": "our DFT code", "known_error": "In our tests on six semiconductors with 4f electrons in the core, HSE06's gap was narrower than the measured one, mostly an edge of absorption, by 0.35 eV on average and by up to 0.6."}, "notes": ["Whether the gap is direct is left open, since the calculated cell is nearly 4 copies of a smaller one, whose bands it folds together.", "Real 4f levels can lie within the gap, and absorb light below it.", "The remaining notes are on the crystal's structure and ground state.", "Tb and Er are calculated as trivalent, with their 4f electrons held in the core, so those moments and levels are left out. Their PAW files are pslibrary's, regenerated with an added f projector that was set by agreement with VASP."], "structure": {"cell": {"a": 8.046, "c": 21.801}, "sites": [["K", "3a", 0, 0, 0], ["K", "9e", 0.5, 0, 0], ["Tb", "9d", 0.5, 0, 0.5], ["Er", "3b", 0, 0, 0.5], ["S", "6c", 0, 0, 0.2352], ["S", "18h", 0.1651, 0.8349, 0.568]], "relaxed_in": "r²SCAN+rVV10", "starting_structure": "a calculated one from the Alexandria database"}, "values": {"band_gap_eV": 3.2, "gap_type": null, "least_direct_gap_eV": null}, "ground_state": {"method": "r²SCAN+rVV10", "program": "our DFT code", "energy_above_hull_meV_per_atom": 1, "band_gap_eV": 2.6, "magnetic_order_without_4f_moments": "none"}, "run_times": {"this_property": ["Our DFT code, HSE06 single point with band energies (16 atoms, 3×3×3 k-mesh, bands at 3 k-points): 77 s on 16 vCPUs (Intel Xeon)."]}}